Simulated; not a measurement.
{"formula": "SnSe", "space_group": "Cmcm", "property": "point defect", "of": {"defect": "As on Se's site"}, "method": {"name": "HSE06 supercell at one k-point, with the atoms held where r²SCAN+rVV10 left them after a search in PBEsol, and corrected for its size", "program": "VASP 6.6.1, with our DFT code for the band gap and the permittivities, and pydefect 0.10.1 for the correction", "known_error": "Only two deep acceptors' levels were checked, which were 0.06 and 0.13 eV deeper than measured."}, "notes": ["Charges from +1 to −1 were calculated, in a supercell of 48 atoms whose images lie 11.8 Å apart. There, at one mean-value k-point, away from Γ, VASP relaxed eight defect structures with PBEsol, and then, with r²SCAN+rVV10, the best at each charge that the defect held. A relaxation stops, often at its first step in the second functional, once it is predicted to gain under 4 meV more in the first or 8 meV in the second, and that gain is counted. One that runs out of steps may have up to 50 meV left. The size correction (after Kumagai and Oba) uses a static permittivity taken as 21 to over 200 by axis. In our DFT code's perturbation theory with r²SCAN a polar vibration is imaginary, at 68i cm⁻¹, so the crystal has no static permittivity of its own, and that vibration is taken as real and very soft.", "Only the nearest neighbours are listed, so longer bonds may be left out.", "A shallow level's depth isn't the hybrid's own, since the model takes its mass and permittivity from the study in r²SCAN.", "The remaining notes are on the crystal's structure and ground state.", "A real form can lie above another if it is made at high pressure or temperature. DFT can also misrank two forms, as r²SCAN puts rutile above anatase, and hcp Co above bcc."], "caution": "Some of these results are doubtful; see the notes after them.", "structure": {"cell": {"a": 4.249, "b": 11.787, "c": 4.224}, "sites": [["Sn", "4c", 0, 0.1252, 0.25], ["Se", "4c", 0, 0.3547, 0.25]], "relaxed_in": "r²SCAN+rVV10", "starting_structure": "a measured one from the Crystallography Open Database"}, "values": {"host_band_gap_eV": 0.48, "stable_charges": [0, -1], "transition_levels": [{"charges": "0/-1", "above_valence_band_eV": 0.0, "below_conduction_band_eV": 0.48, "kind": "shallow acceptor"}]}, "ground_state": {"method": "r²SCAN+rVV10", "program": "our DFT code", "energy_above_hull_meV_per_atom": 20, "magnetic_order": "none"}, "notes_on_the_results": {"notes": ["By its imaginary polar vibration the perfect crystal would distort at 0 K, and these numbers are for the undistorted form.", "VASP then ran HSE06 on two of the defect's structures and on the perfect cell, with the atoms held. Those are the states that were stable in r²SCAN or might become so, and the hybrid hasn't tested any other charge. The valence-band top is the perfect cell's highest level, moved by r²SCAN's step from its k-point to the true top, and the gap of 0.5 eV is HSE06's by our DFT code. These values leave out spin–orbit coupling, which narrows the ground state's gap by 0.03 eV.", "As the Fermi level rises through the gap, the defect's charge goes from 0 to −1. (0/−1) is shallow: no deeper state of its hole was found, and a hydrogen-like model with a calculated band mass of 0.13 free-electron masses binds it by under 0.01 eV. No positive state was found to be stable in the gap.", "Counting from the valence-band top, the study from r²SCAN+rVV10's energies, in the same gap, has (0/−1) shallow, under 0.01 eV from the valence-band top by a hydrogen-like model.", "At a charge of −1, it has 5 Sn at 2.70 to 3.14 Å, where Se had 5 Sn at 2.70 to 3.01 Å.", "The remaining notes are on the crystal's structure and ground state.", "The crystal lies 20 meV per atom above another structure of this formula, one from the Materials Project in space group Pnma.", "In r²SCAN+rVV10, a gap as narrow as this crystal's is often half the real one, or less."]}, "run_times": {"this_property": ["Our DFT code, r²SCAN single point, 2 runs (4 atoms): 4 s (120 k-points) and 7 s (420 k-points) on 4 vCPUs (AMD EPYC).", "Our DFT code, r²SCAN single point with band energies, 4 runs (4 atoms): from 5 s (192 k-points, bands at 4 k-points) to 7 s (216 k-points, bands at 24 k-points) on 4 vCPUs, summing to 26 s.", "Our DFT code, HSE06 single point with band energies (4 atoms, 189 k-points, bands at 10 k-points): 85 s on 16 vCPUs (Intel Xeon).", "Our DFT code, r²SCAN DFPT Γ-point phonons, permittivity and Born charges with their ground state (4 atoms, 420 k-points, 990-point k-mesh for the density and further k-points of its own for the field's response): 53 s on 16 vCPUs (AMD EPYC).", "pydefect, finite-size charge corrections, 8 runs: 3 to 5 s each on 4 vCPUs (AMD EPYC), summing to 30 s.", "Its runs, timed or not, include those on the perfect crystal, and the semilocal search for the defect's structures."]}}